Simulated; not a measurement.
{"formula": "BeGeSb2", "space_group": "I-42d", "property": "infrared spectrum", "method": {"name": "r²SCAN+rVV10, from the harmonic vibrations at Γ and the Born charges, with the response to a field in r²SCAN", "program": "dft", "known_error": "In our tests of r²SCAN on 200 measured infrared and Raman lines of 41 crystals, half of the frequencies were within 1.6% and nine in ten within 7%, soft ones worst, but no intensity was compared with a measurement."}, "notes": ["By symmetry, the optical modes are A1 + 3B1, seen in Raman spectra alone; 3B2 + 6E, seen in both Raman and infrared spectra; and 2A2, seen in neither.", "Only a few kinds of bond are examined in naming a mode's motion, so it may also stretch others.", "The lines are at their harmonic, transverse frequencies. Stability away from Γ wasn't calculated. Intensities are areas, averaged over directions and for a mole of the formula as it's written. A relative one has the largest as 100, and is null where symmetry forbids the line. Brackets give the direction of the field that is absorbed. Only the main shares of the kinetic energy are given.", "The remaining notes are on the crystal's structure and ground state.", "With spin–orbit coupling a gap in r²SCAN+rVV10 is usually too narrow, so it needn't be nearer the real one than the gap without."], "caution": "Some of these results are doubtful; see the notes after them.", "values": {"infrared_active_lines": 9, "strongest_line_cm-1": null}, "structure": {"cell": {"a": 5.845, "c": 11.744}, "sites": [["Be", "4a", 0, 0, 0], ["Ge", "4b", 0, 0, 0.5], ["Sb", "8d", 0.22, 0.25, 0.125]], "relaxed_in": "r²SCAN+rVV10", "starting_structure": "a calculated one from the Alexandria database"}, "ground_state": {"method": "r²SCAN+rVV10", "program": "dft", "energy_above_hull_meV_per_atom": 15, "magnetic_order": "none"}, "notes_on_the_results": {"notes": ["In r²SCAN+rVV10 the gap is only 0.17 eV, under the 0.3 eV that we ask of an infrared spectrum. So the spectrum's numbers are only as calculated, and none but the number of lines counts as a value.", "The Born charges, as means over directions and each element's atoms, are 0.34 for Be, 0.87 for Ge and −0.61 for Sb. A line's dipole needn't follow from the mean Born charges, since their principal values run from −1.36 to −0.05 for Sb.", "Spin–orbit coupling closes the gap in r²SCAN+rVV10, so these values, which leave it out, may be far off.", "The remaining notes are on the crystal's structure and ground state.", "In r²SCAN+rVV10, a gap as narrow as this crystal's is often half the real one, or less."]}, "run_times": {"this_property": ["r²SCAN+rVV10 finite-difference Γ-point phonons with their ground state (8 atoms, 200 k-points): 59 s on 16 vCPUs (AMD EPYC).", "r²SCAN DFPT permittivity and Born charges with their ground state (8 atoms, 200 k-points, further k-points of its own for the field's response): 77 s on 16 vCPUs (AMD EPYC).", "Together these used 36 vCPU-minutes."]}}